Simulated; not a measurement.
{"formula": "Pd2MnSn", "space_group": "Fm-3m", "property": "relaxed structure and ground state", "method": {"name": "PBE", "program": "VASP 6.6.1", "in_general": "The crystal is relaxed with density functional theory in VASP, a plane-wave PAW code, using PBE, a GGA functional, with spin. DFT starts from a learned potential's guess (PET-MAD or PET-OMat) where that lies near the starting structure, and from the starting structure too where the guess goes far. A few collinear magnetic orders are tried wherever a moment survives, and the relaxation keeps the starting symmetry unless such an order lowers it. All this is at 0 K, for perfectly ordered crystals, without zero-point energy, spin–orbit coupling, a Hubbard U or long-range dispersion forces. VASP gives the energies, forces and stresses, and our own optimiser moves the atoms and the cell, with the stress corrected for the finite cutoff."}, "values": {"volume_Å3_per_atom": 16.57, "density_g_per_cm3": 9.68, "formation_energy_eV_per_atom": -0.381, "band_gap_eV": 0.0, "magnetic_order": "ferromagnetic", "net_spin_moment_μB_per_formula_unit": 4.18, "largest_atomic_spin_moment_μB": 3.96}, "structure": {"cell": {"a": 6.424}, "sites": [["Pd", "8c", 0.25, 0.25, 0.25], ["Mn", "4a", 0, 0, 0], ["Sn", "4b", 0.5, 0.5, 0.5]], "relaxed_in": "PBE", "starting_structure": "a measured one from the Crystallography Open Database", "before_relaxation": {"space_group": "Fm-3m", "cell": {"a": 6.383}, "sites": [["Pd", "8c", 0.25, 0.25, 0.25], ["Mn", "4a", 0, 0, 0], ["Sn", "4b", 0.5, 0.5, 0.5]]}}, "measured": ["Measured at an unlisted temperature: a = 6.383 Å (Physica Status Solidi, Sectio A: Applied Research 3, 959, 1970; COD 1538726). The relaxed volume is 1.9% larger."], "notes_on_the_results": {"notes": ["Relaxed Pd₂MnSn: space group Fm-3m, 4 atoms in the primitive cell, 16.57 Å³ per atom, 9.68 g/cm³", "Neighbours: Pd has 4 Sn at 2.78 Å, 4 Mn at 2.78 Å and 6 Pd at 3.21 Å. Mn has 8 Pd at 2.78 Å and 6 Sn at 3.21 Å. Sn has 8 Pd at 2.78 Å and 6 Mn at 3.21 Å.", "Formation energy: −0.381 eV per atom, from fcc Pd (space group Fm-3m, ferromagnetic in PBE, unlike the real metal), α-Mn (space group I-43m, taken as ferrimagnetic, unlike the real metal) and grey Sn (space group Fd-3m).", "Magnetism: ferromagnetic, with a net moment of 4.18 μB per formula unit (μ₀M = 0.735 T). The moments within atomic spheres, whose radii are about 0.4 of each atom's shortest bond and so grow with it, are Pd 0.09, Mn 3.96, Sn −0.03 μB.", "This is the lowest state found from five collinear starts. On the structure relaxed from parallel spins, rougher runs with fewer k-points give the states these energies in meV per Mn, by the share of Mn–Mn pairs that are opposed: parallel, 0; 2/3 at 4.55 Å and 1/3 at 6.43 Å, +30; 1/4 at 4.55 Å and half at 6.43 Å, +34; half at 4.55 Å and all at 6.43 Å, +38. With each relaxed and with the full k-points, the best other state of short period lies 35 meV per Mn higher. An order that turns over less often, as with two layers up and two down, or unevenly, as with one spin in four, lies closer to parallel spins, at +30 meV per Mn in the rougher runs, but isn't counted as the best other state. The list leaves out further states, from +62 up.", "Band gap (PBE): none, so it is a metal. The density of states at the Fermi level, averaged over about 0.1 eV, is 0.44 per eV per atom. Its spin polarisation is 12%, in favour of the minority spin."]}, "run_times": {"this_calculation": ["VASP, PBE single point, 7 runs (spin-polarised): from 15 s (4 atoms, 4×4×4 k-mesh, light settings) to 2.4 min (8 atoms, 392 k-points) on 16 vCPUs, summing to 7.0 min.", "VASP, PBE single point, 2 runs (16 atoms, 128 k-points, spin-polarised, light settings): 1.9 to 3.6 min each on 32 vCPUs.", "The learned potential PET-OMat, finite-difference Hessian to precondition DFT's relaxation, 4 runs: from 10 s (4 atoms) to 12 s (8 atoms) on 4 vCPUs (AMD EPYC), summing to 44 s.", "VASP, PBE relaxation, 4 runs (spin-polarised): from 60 s (4 atoms, 7×7×7 k-mesh, 3 steps) to 3.7 min (8 atoms, 392 k-points, 2 steps) on 16 vCPUs, summing to 10 min.", "VASP, PBE single point with band energies (4 atoms, 12×12×12 k-mesh, bands at 72 k-points, spin-polarised): 67 s on 16 vCPUs (Intel Xeon).", "Together these used 7.9 vCPU-hours."]}}